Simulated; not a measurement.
{"formula": "FeRu4Ga3", "space_group": "P4/mmm", "property": "Mössbauer parameters", "of": {"nucleus": "99Ru"}, "method": {"name": "r²SCAN", "program": "dft", "known_error": "In our tests its isomer shifts missed 11 measured ones by 0.06 mm/s on average, of a range of 1.9."}, "notes": ["The parameters are for atoms at rest. Velocities are for the γ ray of 89.4 keV. The coupling is eQVzz, for the excited level's tabulated quadrupole moment Q of +231 mb (Stone, IAEA, INDC(NDS)-0833, 2021). A site's number counts its element's sites in the structure's order.", "The hyperfine field rests on the calculated magnetic order, leaves out its orbital and dipolar parts, which can be as large, and isn't given as a value. In our tests on two oxides, with parallel spins, it was 0.9 and 2.9 times the measured one.", "The isomer shift is against Ru metal, from the density at the nucleus by a straight line that is fitted to the measured shifts of 11 sites. Four of those are complex ions, which we calculated in salts of our own choice. We haven't compared this nucleus's calculated couplings with measured ones.", "The gradients are those of the magnetic state, whose order, uneven filling of the orbitals or slight distortion can give a site a gradient or an asymmetry that the structure's symmetry forbids.", "The remaining notes are on the crystal's structure and ground state.", "r²SCAN puts the magnetic metals Cr, Fe and Co too low in energy beside many of their compounds, so one that has been made can seem unstable, most of all where that element is among its competing phases.", "r²SCAN can give a metal moments that are too large, or that the real one lacks, and can choose the wrong order."], "caution": "Some of these results are doubtful; see the notes after them.", "values": {"sites": {"Ru1": {"isomer_shift_mm_per_s": -0.36, "quadrupole_coupling_mm_per_s": -0.18, "Vzz_1e21_V_per_m2": -2.31, "asymmetry": 0.45, "Vzz_axis": "at 57° to its shortest bond (to Fe)", "contact_hyperfine_field_T": null}, "Ru2": {"isomer_shift_mm_per_s": -0.58, "quadrupole_coupling_mm_per_s": 0.02, "contact_hyperfine_field_T": null}}, "mean_isomer_shift_mm_per_s": -0.47}, "structure": {"cell": {"a": 2.988, "c": 11.952}, "sites": [["Fe", "1a", 0, 0, 0], ["Ru", "2h", 0.5, 0.5, 0.122], ["Ru", "2h", 0.5, 0.5, 0.3739], ["Ga", "1b", 0, 0, 0.5], ["Ga", "2g", 0, 0, 0.2495]], "relaxed_in": "r²SCAN", "starting_structure": "a calculated one from the Alexandria database"}, "ground_state": {"method": "r²SCAN", "program": "dft", "energy_above_hull_meV_per_atom": 27, "magnetic_order": "antiferromagnetic"}, "notes_on_the_results": {"notes": ["At Ru1, a coarser mesh of k-points changes the quadrupole coupling by 0.01 mm/s.", "At Ru1 the calculation gives a contact hyperfine field of size 13.1 T.", "At Ru2, a coarser mesh of k-points changes the quadrupole coupling by 0.01 mm/s.", "So its gradient, in 10²¹ V/m², isn't given as a value: Vzz = +0.25 at 51° to its shortest bond (to Ga) and η = 0.11.", "At Ru2 the calculation gives a contact hyperfine field of size 2.4 T.", "By Löwdin's projections, Ru1's d orbitals hold 7.48 electrons, and dxy + dx²−y² − (dxz + dyz)/2 − dz² is −0.05, with z along the axis of Vzz; Ru2's d orbitals hold 7.53 electrons, and dxy + dx²−y² − (dxz + dyz)/2 − dz² is 0.00, with z along the axis of Vzz. These counts move charge from anions to cations, so they compare only between sites with like neighbours, and to about 0.03 electron. A positive imbalance makes Vzz more positive, but uneven p orbitals, which aren't counted, often outweigh it.", "The remaining notes are on the crystal's structure and ground state.", "The crystal lies 27 meV per atom above another structure of this formula, one built by analogy with a form of MnRu₄Ga₃, in space group I4/mmm."]}, "run_times": {"this_property": ["r²SCAN single point with electric field gradients, 2 runs (32 atoms, spin-polarised): 1.7 min (120 k-points) and 2.4 min (216 k-points) on 16 vCPUs (Intel Xeon).", "r²SCAN single point (32 atoms, 216 k-points, spin-polarised): 2.6 min on 16 vCPUs (Intel Xeon).", "Together these used 1.8 vCPU-hours."]}}